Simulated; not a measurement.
{"formula": "Ag12Ga6Al", "space_group": "R-3", "property": "Bader charges", "method": {"name": "r²SCAN, with Bader's analysis of the density", "program": "our DFT code", "known_error": "In our tests on over 100 crystals, our DFT code's and VASP's mean charges of an element differed by 0.01 e in the median, and by about 0.3 e at most, in perchlorates, where our DFT code's match a calculation with all the electrons."}, "notes": ["A Bader charge is not an oxidation state: in a salt it's usually smaller, and in an alloy it also counts how the atoms share the space.", "Our own script averages the atoms' charges, and gives any maximum of the density on a bond between two like atoms of a non-metal or metalloid to those atoms.", "Electrons between the atoms, as in an electride, count as an atom's unless the density has a maximum there."], "values": {"mean_charges_e": {"Ag": -0.17, "Ga": 0.18, "Al": 0.99}, "mean_basin_volumes_Å3": {"Ag": 17.8, "Ga": 15.9, "Al": 12.1}}, "structure": {"cell": {"a": 12.428, "c": 7.199}, "sites": [["Ag", "18f", 0.0133, 0.1386, 0.6686], ["Ag", "18f", 0.0716, 0.5671, 0.6639], ["Ga", "18f", 0.0319, 0.2789, 0.3405], ["Al", "3a", 0, 0, 0]], "relaxed_in": "r²SCAN", "starting_structure": "a calculated one from the Alexandria database"}, "ground_state": {"method": "r²SCAN", "program": "our DFT code", "energy_above_hull_meV_per_atom": 53, "magnetic_order": "none"}, "run_times": {"this_property": ["Our DFT code, r²SCAN single point with Bader charges (19 atoms, 256 k-points): 25 s on 16 vCPUs (Intel Xeon)."]}}